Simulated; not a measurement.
{"formula": "TlV5S8", "space_group": "Cm", "property": "Bader charges", "method": {"name": "r²SCAN, with Bader's analysis of the density", "program": "our DFT code", "known_error": "In our tests on over 100 crystals, our DFT code's and VASP's mean charges of an element differed by 0.01 e in the median, and by about 0.3 e at most, in perchlorates, where our DFT code's match a calculation with all the electrons."}, "notes": ["Sites are numbered by element in the order of the structure's list, and are given only where an element's atoms differ by 0.05 e or more.", "A Bader charge is not an oxidation state: in a salt it's usually smaller, and in an alloy it also counts how the atoms share the space.", "Our own script averages the atoms' charges, and gives any maximum of the density on a bond between two like atoms of a non-metal or metalloid to those atoms.", "The values leave out spin–orbit coupling.", "The remaining notes are on the crystal's structure and ground state.", "r²SCAN can choose the wrong magnetic order, or give one to a crystal that really has none."], "caution": "The crystal's structure or ground state is in some doubt; see the notes after the results.", "structure": {"cell": {"a": 17.69, "b": 3.495, "c": 8.598, "beta": 105.21}, "sites": [["Tl", "2a", 0, 0, 0], ["V", "2a", 0.1534, 0, 0.4715], ["V", "2a", 0.2067, 0, 0.8414], ["V", "2a", 0.4902, 0, 0.4981], ["V", "2a", 0.7841, 0, 0.1401], ["V", "2a", 0.8462, 0, 0.5097], ["S", "2a", 0.0718, 0, 0.6522], ["S", "2a", 0.2594, 0, 0.3322], ["S", "2a", 0.3327, 0, 0.0032], ["S", "2a", 0.4116, 0, 0.6785], ["S", "2a", 0.5799, 0, 0.3169], ["S", "2a", 0.6586, 0, 0.9797], ["S", "2a", 0.7372, 0, 0.6525], ["S", "2a", 0.9214, 0, 0.3272]], "relaxed_in": "r²SCAN", "starting_structure": "a measured one from the Crystallography Open Database"}, "values": {"mean_charges_e": {"Tl": 0.71, "V": 1.51, "S": -1.03}, "charges_of_unlike_sites_e": {"S1": -1.04, "S2": -1.12, "S3": -0.96, "S4": -0.99, "S5": -1.01, "S6": -0.97, "S7": -1.12, "S8": -1.03}, "mean_basin_volumes_Å3": {"Tl": 26.9, "V": 9.5, "S": 22.7}}, "ground_state": {"method": "r²SCAN", "program": "our DFT code", "energy_above_hull_meV_per_atom": 0, "magnetic_order": "ferrimagnetic"}, "notes_on_the_results": {"notes": ["The remaining notes are on the crystal's structure and ground state.", "Its volume ends 8% larger than in the measured structure from which it began, which is beyond the usual error.", "The crystal's relaxation began in space group C2 with 14 atoms in the primitive cell, and didn't keep that symmetry.", "Calculated moments can open a gap as narrow as this crystal's in one that is really a metal, as r²SCAN's do in TaSe₂, though a real gap may also be wider."]}, "run_times": {"this_property": ["Our DFT code, r²SCAN single point with Bader charges (14 atoms, 176 k-points, spin-polarised): 55 s on 16 vCPUs (AMD EPYC)."]}}